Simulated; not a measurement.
{"film": "amorphous Ga–Zn oxide (Ga:Zn = 5:1)", "defect": "two H in an oxygen vacancy", "method": "Plane-wave PAW DFT in VASP 6.6.1, with the potentials In_d, Ga_d_GW, Zn, O and H, at 450 eV, in a periodic amorphous cell of about 72 metal atoms, made self-consistent at the one k-point (¼, ¼, ¼). Each run begins with a rough one in PBEsol, which in a charged cell gives a BRMIX warning, as it starts from neutral atoms. Every run is a single point at a structure that r²SCAN relaxed in our DFT code, in a cell that a learned potential had quenched. A defect's structure is a minimum from a search about one site. It needn't be the lowest there, nor its charge the stable one. The cell has one defect for about 100 O, and a uniform background cancels any charge. Its O are matched to the perfect film's by the least movement, which also names any vacant site, and a distance from the defect is from the nearest of that site and its H. r²SCAN and LAK are meta-GGAs, and HSE06 is a screened hybrid. A shift is a core electron's binding energy, as XPS sees it, less its element's mean in the perfect cell. An initial-state shift has no hole, and is that of the depth of r²SCAN's 1s level, for the metals too. A shift with the hole comes from the cost in total energy of taking an electron from one atom's O 1s, In 3d, Ga 2p or Zn 2p shell and out of the cell, while the valence electrons relax, without spin, and the atoms and the other core electrons are held. That cost less the 1s level's depth is set against its mean over eight O, or two atoms of that metal, drawn at random from the perfect cell, and the difference is added to the initial-state shift. A defect's cell is aligned with the perfect one on the levels of the half of the atoms that lie furthest from the defect. The atoms described are any hydroxyl's O, the nearest metal to any H on metal and, where electrons are trapped, the nearby metal or pair of metals whose spheres gain most s electrons in r²SCAN. Beside an H, those must also match the metals that hold the electrons in our DFT code. If that leaves no O or no metal, the most changed one is added, which is that within 4 Å whose 1s level the defect moves most, up or down. In, Ga and Zn count as bonded to O within 2.65, 2.35 and 2.5 Å, and to H within 2.45, 2.2 and 2.25, and H to O within 1.3.", "film's_making": "The film is modelled by 8 cubic, periodic and stoichiometric cells of 174 atoms, with no surface and no hydrogen of their own. A learned potential cooled each from a melt, at 10 K/ps from 1,900 to 700 K, at no pressure. r²SCAN relaxed the cells to zero pressure, though a cube keeps a shear stress of about 1 GPa, and aged them: it put a vacancy (neutral, and +2) or a proton at each O, or a hydride beside each metal atom, relaxed, undid that and relaxed again, and kept any form that was over 0.04 eV lower with no O–O or metal–metal bond. A wider search can still find lower ones. A sputtered or ALD film isn't made so, and its structure may differ.", "known_errors": "An initial-state shift can have the wrong sign beside a defect: in our first 450 or so defects, r²SCAN's hole added 0.4 to 1.0 eV at a hydroxyl, and took 0.3 to 1.0 eV from a metal with trapped electrons, 0.2 ± 0.1 from a hydride's metal and 0.1 ± 0.2 from an O beside a vacancy. Beside a charged defect that was alone, with no free carriers, the shifts would be roughly 0.2 eV higher for each positive charge and lower for each negative one, which can be 100% of them, and that isn't added. The few drawn atoms leave the zero of the shifts with a hole unsure by about 0.04 eV, or 8% of a shift of 0.5 eV. In five defects' cells, a cutoff of 600 eV or four k-points moved r²SCAN's shifts by at most 0.01 eV, or 2% of their mean size. Between gases, such shifts were within about 5% of those of PySCF with all electrons, though each metal had only two or three gases. No larger cell was tried, and no second code has repeated a film.", "lab_check": "Against hydroxyls' measured O 1s shifts in eight crystalline hydroxides and oxyhydroxides, r²SCAN's were 14% (0.16 eV) off on average, mostly too small, which passes our bar of 25%. LAK's and HSE06's were 12% off. In amorphous InGaZnO₄, ZnGa₂O₄ and ZnAl₂O₄, seven separations of O 1s from a metal's line, less the same in that metal's own oxide, were 92% (0.23 eV) off in r²SCAN, which misses that bar, though the sources themselves scatter by 0.1 to 0.3 eV. The shifts of metal–metal bonds in GaSe and InSe had the right sign and were 33% too small, but are too few for a test. No shift at a vacancy or a hydride was checked.", "series": "XPS shifts: pairs of H in oxygen vacancies in amorphous Ga–Zn oxide (Ga:Zn = 5:1)", "cell": {"name": "cell 5, site 133", "atoms_with_no_defect": "Ga60 Zn12 O102", "side_Å": 12.83, "film's_density_g/cm³": 5.2}, "charge": "+2", "hydrogen_is": "one H on metal and a hydroxyl", "metals_about_the_vacant_site_in_the_perfect_film": "Ga2Zn", "atoms_within_4_Å_of_the_defect_or_described_below,_by_their_numbers_in_this_cell,_xyz_in_Å": "the vacant site: 0.02 -0.36 0.18; H 173: 0.00 0.00 0.00; H 174: -0.69 2.68 -2.87; O 86: -0.30 1.78 -2.87; Ga 56: -0.68 1.28 0.62; Ga 4: 0.92 -1.44 -1.35; O 167: -2.58 3.46 -3.34; Ga 11: -1.65 0.58 -2.25; O 97: -0.70 -0.95 -2.19; Zn 69: -0.74 -2.58 1.01; Ga 13: 1.13 1.46 -4.07; O 159: 1.56 1.02 1.78; O 116: 0.77 -2.81 -0.16; O 151: -1.04 4.85 -1.39; O 111: -2.13 1.45 -0.67; O 96: 2.55 -0.68 -0.68; O 129: -0.08 4.94 -4.24; Ga 37: -1.82 4.41 -4.76; Ga 43: 2.73 -0.24 1.14; O 162: -1.51 0.95 2.27; O 91: 0.16 2.95 0.56; O 112: 0.39 2.02 -5.65; Ga 51: 0.22 5.57 -2.50; O 148: -2.88 0.60 -3.67; Ga 22: -3.91 2.22 -3.50; O 155: -0.48 -2.27 2.83; Zn 65: -2.87 5.10 -2.21; O 150: 2.56 2.56 -3.66; O 121: -2.53 -2.55 0.30; Ga 54: -1.33 1.26 -5.87; Ga 17: 2.01 2.60 0.90; O 123: 2.45 -1.70 2.20; O 144: -2.26 2.83 -5.96; O 119: 1.93 5.07 -2.07; Ga 49: -0.51 4.68 0.35; Ga 41: -3.69 2.61 -0.46; O 172: 2.06 0.00 -3.47; O 160: -0.73 -0.41 -5.26; O 90: 3.03 2.37 -0.66; Ga 36: 1.23 -2.23 3.46; Ga 35: 3.11 3.52 -2.16; Zn 68: 2.78 -3.14 0.85; O 132: 1.21 -2.51 -2.97", "atoms": [{"line": "O 1s of atom 86", "is": "a hydroxyl's O", "neighbours_(and_how_many_O_each_metal_has)": "Ga at 1.90 Å (4 O), Ga at 1.91 Å (4 O); H at 0.973 Å", "from_the_defect_Å": 0.97, "in_the_perfect_film": "Ga at 1.84 Å (4 O), Ga at 1.85 Å (4 O), Ga at 2.02 Å (4 O)", "moved_from_there_Å": 0.73, "initial-state_shift_in_r²SCAN_eV": 1.37, "of_which_the_change_from_the_perfect_film_eV": 1.38, "shift_with_the_hole_eV": {"r²SCAN": 2.11, "LAK": 2.25, "HSE06": 2.14}}, {"line": "Ga 2p of atom 56", "is": "the nearest metal to an H on metal", "neighbours": "O at 1.87, 1.87 and 1.95 Å; H at 1.57 Å; nearest metal Ga at 3.01 Å", "from_the_defect_Å": 1.57, "in_the_perfect_film": "O at 1.81, 1.88, 1.89 and 1.96 Å; nearest metal Ga at 3.03 Å", "moved_from_there_Å": 0.04, "initial-state_shift_in_r²SCAN_eV": 0.65, "of_which_the_change_from_the_perfect_film_eV": 0.26, "shift_with_the_hole_eV": {"r²SCAN": 0.52, "LAK": 0.5, "HSE06": 0.53}}], "other_atoms_within_4_Å": {"columns": "the atom (and its neighbours), its distance from the defect in Å, its initial-state shift in r²SCAN, and the change in that from the perfect film, in eV", "rows": ["Ga 4 (4 O and 1 H, was 5 O) 2.08 0.63 0.64", "O 167 (Ga2Zn) 2.10 0.16 0.37", "Ga 11 (4 O) 2.39 0.73 0.48", "O 97 (Ga2Zn) 2.48 0.42 0.66", "Zn 69 (4 O) 2.49 0.13 0.53", "Ga 13 (4 O) 2.50 0.41 0.43", "O 159 (Ga2Zn) 2.58 0.20 0.20", "O 116 (Ga2Zn2) 2.59 -0.17 0.43", "O 151 (Ga2Zn) 2.65 0.00 0.16", "O 111 (Ga3) 2.66 0.77 0.08", "O 96 (Ga3) 2.69 0.67 0.35", "O 129 (Ga3) 2.71 0.65 0.06", "Ga 37 (5 O) 2.80 0.27 0.14", "Ga 43 (4 O) 2.87 0.18 0.15", "O 162 (Ga3) 2.88 0.85 0.20", "O 91 (Ga3) 3.01 0.67 0.06", "O 112 (Ga3) 3.05 0.52 0.61", "Ga 51 (4 O) 3.06 0.06 0.07", "O 148 (Ga3) 3.12 1.04 0.27", "Ga 22 (4 O) 3.30 0.23 0.20", "O 155 (GaZn2) 3.30 -0.36 0.25", "Zn 65 (4 O) 3.32 0.32 0.17", "O 150 (Ga3) 3.35 0.15 0.03", "O 121 (Ga2Zn) 3.36 -0.05 0.11", "Ga 54 (4 O) 3.38 0.80 0.45", "Ga 17 (4 O) 3.41 -0.24 0.06", "O 123 (Ga2Zn) 3.43 0.01 0.10", "O 144 (Ga3) 3.46 0.27 0.16", "O 119 (Ga3) 3.64 0.19 0.04", "Ga 49 (4 O) 3.80 0.10 0.05", "Ga 41 (4 O) 3.85 0.55 0.02", "O 172 (Ga3) 3.88 0.03 0.14", "O 160 (Ga2Zn) 3.90 0.40 0.50", "O 90 (Ga3) 3.90 0.20 0.00", "Ga 36 (4 O) 3.96 -0.15 0.11", "Ga 35 (5 O) 3.96 0.10 0.00", "Zn 68 (4 O) 3.97 0.42 0.08", "O 132 (Ga3Zn) 3.99 0.90 0.28"]}, "initial-state_shifts_in_r²SCAN_of_the_cell's_100_O_other_than_a_hydroxyl's": {"mean_change_from_the_perfect_film_of_the_22_within_4_Å_eV": 0.23, "greatest_eV": {"here": 1.04, "at_the_same_sites_in_the_perfect_film": 0.77}, "number_over_+0.8_eV": {"here": 4, "at_the_same_sites_in_the_perfect_film": 0}}, "rough_addition_to_the_shifts_beside_the_defect_if_it_were_alone,_with_no_background_or_free_carriers,_as_a_point_charge_in_the_film's_calculated_static_permittivity_eV": 0.48, "mean_seconds_for_one_hole_on_16_vCPUs,_with_the_last_two_starting_from_r²SCAN's_orbitals": {"the start in PBEsol": 204, "r²SCAN": 244, "LAK": 258, "HSE06": 2960}, "run_times": ["r²SCAN ground state, with core levels and field gradients, in VASP, 2 runs (174 to 175 atoms): 496 to 519 s each on 16 vCPUs (Intel Xeon).", "single points with a core hole in r²SCAN, then LAK, then HSE06, in VASP, 2 runs (175 atoms): 3,435 to 3,901 s each on 16 vCPUs (AMD EPYC, Intel Xeon).", "LAK ground state, with core levels and field gradients, in VASP (175 atoms): 618 s on 16 vCPUs (Intel Xeon).", "HSE06 ground state, with core levels and field gradients, in VASP (175 atoms): 3,543 s on 16 vCPUs (AMD EPYC)."]}